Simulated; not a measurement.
{"material": "amorphous LaAlO₃", "defect": "interstitial F", "method": "These results are calculated by density functional theory, in the hybrid HSE06 unless a key names another functional. The film is modelled by 6 periodic cells, with no surface, which were chosen from 8 for a low energy and a wide gap. First the learned potential PET-MAD-S 1.6 quenched them from the melt at about 60 K/ps, with springs to keep hot anions from pairing. r²SCAN then aged each by keeping whichever of over 100 local disturbances lowered it, and r²SCAN+rVV10 relaxed it to zero stress. Plain r²SCAN then relaxed its atoms once more. Each site is a random hollow of a cell. The film only relaxes about the defect, and isn't melted or annealed with it, so an impurity that was there during growth may be bonded otherwise. The search can move the defect by a bond or more, and to another place at each charge. Our plane-wave PAW DFT code relaxed each charge at fixed volume and spin, first in r²SCAN (500 eV) from distorted starts and from the neighbouring charges' structures, and then in HSE06 (450 eV) from the best of those, at the k-point (¼, ¼, ¼), with Γ too for the band edges. Spin–orbit coupling and zero-point motion are left out. Charged cells have Kumagai and Oba's correction, and vertical levels that of Gake et al., both in our own code, with the film's dielectric constants from perturbation theory in r²SCAN, at Γ in one to three of its cells.", "known_error": "In our tests, mostly on vacancies, H and main-group guests in oxides and nitrides, a site's thermodynamic level in HSE06 moved by 0.05 eV in VASP at the same structures (root mean square), by 0.2 in a cell four times as large, and by 0.2 with 60% more starts, which moved a mean of six sites by 0.1. Most hardly moved, and a few by 1 eV or more. Those starts moved HSE06's vertical levels by 0.4 eV, and formation energies in both HSE06 and r²SCAN by 0.2, apart from two sites in Si₃N₄. Where we compared them, HSE06's gaps of such cells lay from about 1.5 eV under measured ones (SiO₂ and AlN) to about 1 over (Nb₂O₅), so whether a level near an edge is in a real film's gap isn't settled.", "check_against_measurements": "In HSE06, eleven vertical levels in amorphous oxides were 0.9 eV from measured absorption, photoemission and detrapping energies (root mean square), which misses our bar of 0.6, though an absorption also has the attraction that these leave out. The error in a change was 1.2 eV, against 2.1 for predicting none. HSE06's thermodynamic levels in two silicate glasses failed against redox potentials in melts: under 80% of pairs were in order, and changes were worse than predicting none. A melt compensates each charge and these cells don't, and the errors follow the defect's charge, by about 1 eV for each unit.", "definitions": "A level is the Fermi level at which two relaxed charges are equal in energy, whatever barrier lies between them. A vertical level keeps the atoms of its first charge, and has no attraction between electron and hole. Each method's edges are its own highest filled and lowest empty levels of the same cell with nothing added. They can be tail states, and they and the film's own traps can lie on the miscoordinated atoms that a fast quench leaves. U is the level at which a charge gains an electron less that at which it loses one. It is given only at sites where every carrier is on or beside the defect, so its mean needn't be the difference of the mean levels. A carrier counts as spread if under about half of it lies in a sphere of 15 atoms' volume. So small a cell can't hold a shallow, hydrogen-like state. A state with no unpaired electron is spin-restricted. Each method has its own state of each charge, which is the lowest that it found, except that one with a spread carrier has to be 0.7 eV lower to count, and one with a carrier trapped elsewhere 0.5 eV. Charges that weren't tried can be lower, as the film itself can trap further carriers. A bond is any contact within 0.45 Å of the covalent radii's sum that no third atom bridges at over 80°. Formation energies have the Fermi level at the method's own valence edge, and exchange atoms with F₂ molecules. They leave out what the glass itself gained, where undoing the defect shows a gain. An atom's spin or share is that in its Voronoi cell.", "charges_tried": ["0", "−1"], "site": "4 of 6", "place_angstrom": [1.15, 6.59, 1.83], "the_host_cells_atoms_by_number_of_bonds_in_r2scan": {"Al": {"4": 18, "5": 3}, "La": {"5": 1, "6": 6, "7": 10, "8": 4}, "O": {"3": 24, "4": 37, "5": 2}}, "structure_before_relaxing_made_from_the_r2scan_host": {"lattice_angstrom": [[11.902, 0.351, 0.035], [0.346, 11.219, -0.423], [0.026, -0.409, 11.36]], "positions_angstrom": {"Al1": [9.3, 8.89, 8.03], "Al2": [11.75, 7.16, 7.25], "Al3": [11.86, 4.49, 6.2], "Al4": [4.35, 1.67, 6.8], "Al5": [8.43, 8.56, 0.82], "Al6": [2.98, 4.96, 9.39], "Al7": [7.0, 9.37, 9.69], "Al8": [3.85, 4.18, 2.3], "Al9": [6.9, 2.57, 5.66], "Al10": [3.5, 7.81, 3.26], "Al11": [11.81, 8.93, 9.89], "Al12": [4.44, 10.61, 8.64], "Al13": [4.52, 2.49, 10.44], "Al14": [7.47, 3.2, 0.11], "Al15": [6.92, 3.77, 2.6], "Al16": [9.24, 3.97, 4.76], "Al17": [11.14, 1.96, 3.05], "Al18": [2.06, 10.48, 10.51], "Al19": [3.44, 1.39, 0.8], "Al20": [4.9, 1.44, 3.65], "Al21": [9.99, 2.93, 9.36], "La22": [5.13, 9.78, 1.43], "La23": [1.77, 1.89, 4.65], "La24": [2.36, 7.33, 0.39], "La25": [8.06, 5.72, 7.54], "La26": [3.8, 4.68, 5.91], "La27": [9.76, 8.42, 4.97], "La28": [6.03, 10.13, 5.41], "La29": [9.62, 0.05, 11.1], "La30": [11.67, 9.86, 2.2], "La31": [1.97, 9.15, 6.77], "La32": [8.18, 0.57, 3.15], "La33": [9.5, 5.98, 2.02], "La34": [11.05, 5.88, 10.09], "La35": [6.25, 5.96, 11.46], "La36": [5.01, 7.25, 8.21], "La37": [10.38, 0.74, 6.16], "La38": [7.34, 1.38, 8.5], "La39": [1.22, 1.65, 8.37], "La40": [0.93, 6.02, 3.69], "La41": [6.2, 6.78, 4.0], "La42": [1.05, 3.59, 0.58], "O43": [6.67, 6.02, 9.24], "O44": [5.27, 9.36, 9.53], "O45": [6.36, 11.12, 3.05], "O46": [8.87, 2.27, 10.58], "O47": [7.46, 8.31, 5.11], "O48": [4.96, 0.54, 7.99], "O49": [7.23, 2.28, 1.58], "O50": [0.37, 2.91, 2.79], "O51": [3.19, 5.73, 7.82], "O52": [6.2, 2.88, 10.28], "O53": [7.64, 4.69, 0.99], "O54": [12.26, 10.57, 10.26], "O55": [4.11, 6.01, 10.33], "O56": [9.74, 10.0, 6.77], "O57": [2.66, 10.66, 8.82], "O58": [8.08, 4.72, 3.63], "O59": [3.86, 3.14, 0.79], "O60": [9.28, 10.05, 1.13], "O61": [11.23, 5.34, 0.81], "O62": [9.39, 4.5, 8.97], "O63": [1.52, 5.15, 10.35], "O64": [2.8, 2.41, 6.84], "O65": [12.05, 8.43, -0.02], "O66": [2.43, 5.17, 1.93], "O67": [9.97, 7.36, 7.38], "O68": [11.64, 3.03, 9.91], "O69": [3.3, 3.22, 9.47], "O70": [9.7, 1.56, 8.29], "O71": [3.51, 6.43, 4.32], "O72": [8.2, 3.64, 6.13], "O73": [6.38, 2.58, 3.97], "O74": [10.9, 7.7, 3.02], "O75": [7.8, 10.93, 9.62], "O76": [3.91, 0.74, 2.31], "O77": [11.94, 5.48, 7.62], "O78": [9.17, 7.18, 0.04], "O79": [2.93, 9.75, 0.13], "O80": [1.45, 4.36, 5.23], "O81": [5.48, 4.82, 2.44], "O82": [4.25, 0.88, 5.23], "O83": [11.83, 2.78, 6.47], "O84": [4.68, 8.94, 3.89], "O85": [0.63, 7.84, 8.44], "O86": [10.08, 10.42, 3.91], "O87": [5.85, 6.05, 6.28], "O88": [10.1, 9.11, 9.56], "O89": [4.31, 0.71, 10.6], "O90": [1.86, 8.15, 2.77], "O91": [4.45, 7.54, 1.73], "O92": [7.6, 8.51, 8.27], "O93": [3.75, 3.02, 3.64], "O94": [6.97, 8.97, -0.08], "O95": [0.71, -0.14, 6.87], "O96": [4.27, 9.36, 7.08], "O97": [5.56, 2.94, 6.74], "O98": [7.63, 7.64, 2.16], "O99": [1.78, 1.26, 0.33], "O100": [10.35, 1.06, 1.81], "O101": [12.06, 0.73, 3.94], "O102": [12.3, 7.82, 5.73], "O103": [7.41, 0.93, 6.06], "O104": [10.54, 5.09, 5.1], "O105": [9.74, 2.4, 4.11], "F106": [1.15, 6.59, 1.83]}}, "gap_in_hse06_ev": 5.37, "gap_in_r2scan_ev": 4.31, "levels": [{"charges": "0/−1", "above_valence_edge_in_hse06_ev": 1.35, "below_conduction_edge_in_hse06_ev": 4.02, "above_valence_edge_in_r2scan_ev": 0.69, "notes_on_hse06": ["Here the spin changes on the atoms beside the F, and hardly on the F itself."]}], "vertical_levels": [{"from_charge": "0", "to_charge": "−1", "above_valence_edge_in_hse06_ev": 3.09, "below_conduction_edge_in_hse06_ev": 2.28}, {"from_charge": "−1", "to_charge": "0", "above_valence_edge_in_hse06_ev": 0.05, "below_conduction_edge_in_hse06_ev": 5.32}], "states_in_hse06": [{"charge": "0", "unpaired_electrons": 1, "carriers": "on or beside the defect", "lowest_of_the_charges_tried_at_fermi_levels": "below 1.35 eV", "formation_energy_in_hse06_ev": -1.61, "formation_energy_in_r2scan_ev": -1.99, "bonds_of_the_added_F": "La at 2.44, La at 2.47, La at 2.49, La at 2.84, La at 3.02 Å", "atoms_with_most_spin": [{"atom": "O61", "spin": 0.63, "from_the_added_atom_angstrom": 2.5, "bonds": "La at 2.39, La at 2.40, La at 2.47 Å"}, {"atom": "O68", "spin": 0.33, "from_the_added_atom_angstrom": 4.1, "bonds": "Al at 1.77, La at 2.35, La at 2.60 Å"}], "unpaired_electrons_tried_in_either_method": [1], "starts": {"HSE06": 1, "r²SCAN": 13}, "largest_force_ev_per_angstrom": 0.026, "relaxed_positions_of_atoms_that_moved_over_0.15_angstrom": {"La33": [9.58, 5.88, 1.89], "O61": [10.67, 4.5, 0.15], "O70": [9.67, 1.71, 8.18], "O74": [10.78, 7.74, 3.1], "O78": [9.33, 7.2, 0.07], "O98": [7.69, 7.46, 2.13], "F106": [0.1, 5.78, 1.45]}}, {"charge": "−1", "unpaired_electrons": 0, "lowest_of_the_charges_tried_at_fermi_levels": "above 1.35 eV", "formation_energy_in_hse06_ev": -0.26, "formation_energy_in_r2scan_ev": -1.3, "correction_included_in_hse06_ev": 0.05, "bonds_of_the_added_F": "La at 2.39, La at 2.53, La at 2.54, La at 2.67, La at 3.05 Å", "unpaired_electrons_tried_in_either_method": [0], "starts": {"HSE06": 1, "r²SCAN": 9}, "largest_force_ev_per_angstrom": 0.03, "relaxed_positions_of_atoms_that_moved_over_0.15_angstrom": {"La24": [2.27, 7.23, 0.48], "La33": [9.62, 5.9, 1.9], "La42": [0.85, 3.62, 0.58], "O52": [6.27, 2.78, 10.2], "O61": [10.61, 4.71, 0.25], "O68": [11.72, 2.8, 9.74], "O70": [9.61, 1.71, 8.12], "O74": [10.79, 7.77, 3.14], "F106": [0.19, 5.9, 1.49]}}]}